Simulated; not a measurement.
{"formula": "MgMn2(PO4)2", "space_group": "Amm2", "property": "altermagnetism and spin splitting", "method": {"name": "r²SCAN+U (U = 1.7 eV on Mn)", "program": "dft", "known_error": "Its classing of a given order agreed with a second analysis for all 137 antiferromagnets in our tests, and r²SCAN overstated the largest splitting by 40% in the one metal that we set against photoemission (Yang et al., arXiv:2405.12575)."}, "notes": ["These values belong to the calculated collinear order, which may well not be the real one, and another order would have others.", "The remaining notes are on the crystal's structure and ground state.", "In our tests on oxides of divalent Mn or Ni, the gap in r²SCAN with a U was mostly too narrow, by up to 1.8 eV.", "r²SCAN+U can choose the wrong magnetic order, or give one to a crystal that really has none."], "structure": {"cell": {"a": 6.361, "b": 5.572, "c": 8.35}, "sites": [["Mg", "2a", 0, 0, 0], ["Mn", "4c", 0.268, 0, 0.3364], ["P", "2a", 0, 0, 0.6782], ["P", "2b", 0.5, 0, 0.9716], ["O", "4c", 0.1957, 0, 0.5775], ["O", "4c", 0.2977, 0, 0.0763], ["O", "4d", 0, 0.2204, 0.7988], ["O", "4e", 0.5, 0.227, 0.8671]], "relaxed_in": "r²SCAN+U (U = 1.7 eV on Mn)", "starting_structure": "a calculated one from the Materials Project"}, "values": {"is_altermagnet": true, "largest_spin_moment_within_a_sphere_μB": 4.17, "wave_type": "d", "mean_splitting_in_the_top_1_eV_of_filled_states_eV": 0.009, "mean_splitting_in_the_bottom_1_eV_of_empty_states_eV": 0.005, "largest_splitting_in_those_filled_states_eV": 0.054, "is_clearly_below_other_sorts_of_order": null, "best_other_order_less_best_altermagnet_meV_per_magnetic_atom": 0.6}, "ground_state": {"method": "r²SCAN+U", "program": "dft", "energy_above_hull_meV_per_atom": 80, "magnetic_order": "antiferromagnetic"}, "notes_on_the_results": {"notes": ["In the calculated order, spins are opposed in all of the Mn–Mn pairs at 2.95 Å and in all at 3.41 Å. The real crystal's pattern can be another.", "It is an altermagnet, of d-wave type. No translation or inversion takes one spin's atoms to the other's, but a twofold rotation does. So the two spins' bands are split, with a sign that changes across two surfaces through Γ. Of the orders that were searched, the best that isn't an altermagnet lies 0.6 meV per Mn higher. That compares the best order of each sort on the structure and k-points of the search's rougher runs, and so leaves out what each gains by relaxing. An order that alternates from cell to cell is no altermagnet. For each of the 5 distinct ways to double the cell, the one that is most like this order was also run, with no atom moved from this order's own relaxed structure. The lowest of those, which alternates across the (011) planes, lies 0.6 meV per Mn higher. The energy that is given for the best other order counts the lowest of the doubled cells too.", "The splittings leave out spin–orbit coupling, and are between each band and the same band of the other spin at its k-point. A mean splitting is over a mesh of 1,009 k-points that is skewed to keep off the planes where symmetry allows no splitting. The largest splitting found in the top 1 eV of the filled states is 0.054 eV, between −0.31 and −0.26 eV from the valence top, at a point near k = (0.23, 0.03, 0.51). Bands are paired in order of energy, which understates a splitting where they cross. Here k is in the reciprocal axes of the conventional cell.", "The remaining notes are on the crystal's structure and ground state.", "Another structure of this formula, one from the Materials Project in space group P-1, lies 47 meV per atom below the crystal."]}, "run_times": {"this_property": ["r²SCAN+U single point with band energies (13 atoms, 288 k-points, bands at 504 k-points, spin-polarised): 73 s on 16 vCPUs (Intel Xeon).", "r²SCAN+U single point, 6 runs (spin-polarised): from 6 s (13 atoms, 192 k-points) to 24 s (26 atoms, 96 k-points) on 16 vCPUs, summing to 1.7 min.", "Together these used 46 vCPU-minutes."]}}